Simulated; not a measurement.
{"formula": "ScNbRh2", "space_group": "P4/mmm", "property": "plasma frequency and Fermi velocity", "method": {"name": "r²SCAN", "program": "The DFT code and BoltzTraP2 26.3.1", "known_error": "In our tests on 28 metals, its plasma frequencies missed the measured ones by 13% in the median and were mostly too high, most of all in the magnets Fe and FeSn, at 1.7 and 2.6 times the measured."}, "notes": ["BoltzTraP2 interpolated the bands from 680 irreducible k-points. The sums over the Fermi surface are at 300 K, without spin–orbit coupling. The plasma frequency is Drude's, unscreened. All electrons are taken to have one mean free path λ, which isn't calculated. Correlations that make electrons heavier are left out."], "values": {"plasma_frequency_eV": 5.39, "rms_fermi_velocity_1e5_m_per_s": 4.83, "resistivity_times_mean_free_path_1e-16_ohm_m2": 8.78, "lowest_plasma_frequency_eV": 5.03, "highest_plasma_frequency_eV": 6.04, "resistivity_times_mean_free_path_along_best_axis_1e-16_ohm_m2": 7.62, "resistivity_times_mean_free_path_along_worst_axis_1e-16_ohm_m2": 9.5}, "structure": {"cell": {"a": 3.018, "c": 7.058}, "sites": [["Sc", "1a", 0, 0, 0], ["Nb", "1b", 0, 0, 0.5], ["Rh", "2h", 0.5, 0.5, 0.2468]], "relaxed_in": "r²SCAN", "starting_structure": "a calculated one from the Alexandria database"}, "ground_state": {"method": "r²SCAN", "program": "dft", "energy_above_hull_meV_per_atom": 82, "magnetic_order": "none"}, "notes_on_the_results": {"notes": ["The plasma frequency is 5.03 eV in the ab plane and 6.04 along c, with a root mean square of 5.39. On their own k-mesh, these sums have 0.76 states per eV and atom at the Fermi level.", "The resistivity times λ is 9.50 × 10⁻¹⁶ Ω m² in the ab plane and 7.62 along c, with a harmonic mean of 8.78."]}, "run_times": {"this_property": ["r²SCAN single point with band energies, 5 runs (4 atoms, 648 k-points): from 8 s (bands at 126 k-points) to 19 s (bands at 680 k-points) on 4 vCPUs, summing to 55 s.", "BoltzTraP2, band interpolation and Boltzmann transport, 3 runs (4 atoms): from 8 s (7 bands, 126 irreducible k-points) to 13 s (5 bands, 680 irreducible k-points) on 4 vCPUs (AMD EPYC), summing to 31 s.", "Together these used 5.7 vCPU-minutes."]}}